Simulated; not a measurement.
{"formula": "Ni5(SeO3)4Br2", "space_group": "P-1", "property": "band gap", "method": {"name": "HSE06, without phonons or spin–orbit coupling", "program": "dft", "known_error": "In our tests on 44 magnetic insulators of 3d metals, HSE06 missed the measured gap, mostly an edge of absorption, by 0.7 eV on average, and was usually too wide."}, "notes": ["Whether the gap is direct is judged in the zone of the magnetic cell, which is twice as large as the crystal's primitive cell and folds its bands.", "Excitations within a partly filled d shell can absorb light far below this gap.", "The remaining notes are on the crystal's structure and ground state.", "r²SCAN+U can choose the wrong magnetic order, or give one to a crystal that really has none."], "structure": {"cell": {"a": 6.451, "b": 7.651, "c": 7.696, "alpha": 68.08, "beta": 74.01, "gamma": 81.64}, "sites": [["Ni", "1a", 0, 0, 0], ["Ni", "2i", 0.1314, 0.6913, 0.4173], ["Ni", "2i", 0.3232, 0.8748, 0.6474], ["Se", "2i", 0.206, 0.1652, 0.2301], ["Se", "2i", 0.3401, 0.3058, 0.6889], ["Br", "2i", 0.2015, 0.6649, 0.0227], ["O", "2i", 0.0413, 0.7991, 0.63], ["O", "2i", 0.1633, 0.4049, 0.5439], ["O", "2i", 0.1598, 0.9595, 0.2096], ["O", "2i", 0.2657, 0.0775, 0.7826], ["O", "2i", 0.3595, 0.0934, 0.3934], ["O", "2i", 0.4223, 0.7006, 0.4773]], "relaxed_in": "r²SCAN+U (U = 2.4 eV on Ni)", "starting_structure": "a measured one from the Crystallography Open Database"}, "values": {"band_gap_eV": 4.27, "gap_type": "indirect", "least_direct_gap_eV": 4.36, "sizes_of_the_largest_moments_within_atomic_spheres_μB": {"Ni": 1.71}}, "ground_state": {"method": "r²SCAN+U", "program": "dft", "energy_above_hull_meV_per_atom": 0, "band_gap_eV": 3.27, "magnetic_order": "antiferromagnetic"}, "run_times": {"this_property": ["HSE06 single point with band energies (46 atoms, 12 k-points, bands at 8 k-points, spin-polarised): 2.5 min on 32 vCPUs (AMD EPYC)."]}}